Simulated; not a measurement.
{"reaction": "YCp2(SH) → YCp2 + SH", "what": "Loss of SH from bis(cyclopentadienyl)(sulfanyl)yttrium as a radical, in the gas", "ligands": {"Cp": "cyclopentadienyl", "SH": "sulfanyl"}, "about": "Each species is calculated as one uncharged molecule in vacuum, in its lowest form found, whatever its form in a real solid, liquid or vapour. Molecules are chosen to fill series, and some have never been made.", "series": ["Loss of SH from MCp2(SH) as a radical, in the gas", "Loss of X from YCp2X as a radical, in the gas", "Loss of SH from Y(SH)Z2 as a radical, in the gas"], "method": {"program": "The DFT code, in Gaussian basis sets, with all electrons and scalar relativity (X2C).", "structures": "Shapes, conformers and spins were searched with the learned potential OrbMol-v2. The lowest few of each spin were then relaxed in PBE0-D3(BJ), which also gave the harmonic vibrations. That used x2c-TZVPPall on C and H, and the energies' basis on other atoms.", "energies": "Single points on those structures, each with a search for lower electronic states, in x2c-TZVPPall (quadruple zeta from K on) with added diffuse functions, and with no counterpoise correction. Open shells are unrestricted, and so is a singlet where that lowers it. Each species has the spin that is lowest in ωB97M-V, which is the main method. ωB97M(2) is a double hybrid. Its second-order term can fail badly for a partly filled d shell, above all in the first row.", "CCSD(T)": "On restricted Hartree–Fock orbitals, in x2c-TZVPPall, plus MP2's change on going to x2c-QZVPPall with added diffuse functions. Hf to Hg instead have cc-pwCVTZ-PP and cc-pwCVQZ-PP, with core potentials. The valence is correlated, with any shells just under it, and the rest is frozen. It isn't extrapolated to a complete basis.", "thermal_terms": "An ideal gas at 1 bar, of rigid rotors with PBE0-D3(BJ)'s unscaled harmonic vibrations. The entropy of modes under about 100 cm⁻¹ is damped by Grimme's formula. Only one conformer counts, so entropies and free energies of floppy molecules are rough. All the methods share these terms, and the spin–orbit shift.", "charges_and_bond_orders": "Intrinsic charges and spin populations come from the DFT code's own form of intrinsic atomic orbitals, and bond orders are Wiberg–Mayer indices in similar orbitals.", "spin_orbit_coupling": "Its shift is that of self-consistent two-component PBE0, in a triple-zeta basis with spin–orbit core potentials on heavy atoms. A light degenerate radical has its first-order lowering instead, and a free F, Cl or Br atom has its hydride's shift plus that lowering (an atom's from the DFT code's built-in PBE atom)."}, "check_against_measurements": "This reaction counts as unchecked, as the check had too few cases like it. On 30 measured transition metals' bond enthalpies (nearly all to F, Cl or methyl, and none of them to Zr or Hf), ωB97M-V is off by a mean of 18 kJ/mol (4.8%), and passes the marks that were set beforehand.", "check_of_the_search": "Of 139 random reactions that were searched again, with 2.5 times the effort and other random starts, 0 of 263 species and 2 of 32 saddles came out over 4 kJ/mol lower. The largest fall in a barrier was 41 kJ/mol (13%). The reaction enthalpies moved by a mean of 0.1 kJ/mol (0.04%). That leaves out 1 whose repeat hadn't ended.", "doubts": ["Some of these results are doubtful; see the notes after them."], "products_less_reactants": {"enthalpy_at_298_K_kJ_per_mol": {"ωB97M-V": 423.3, "PBE0-D3(BJ)": 411.4, "r²SCAN-D4": 410.5, "ωB97M(2)": 413.2, "CCSD(T)": 416.4}, "agreement": "The 5 values agree on its sign. They span 13 kJ/mol, or 3% of ωB97M-V's.", "its_parts_kJ_per_mol": {"ωB97M-V electronic energy": 431.2, "spin–orbit shift": -2.2, "PBE0-D3(BJ) zero-point energy": -8.2, "heating to 298 K": 2.5}, "PBE0-D3(BJ)_entropy_at_298_K_J_per_mol_K": 146, "ωB97M-V_Gibbs_energy_at_1_bar_kJ_per_mol": {"298 K": 380, "500 K": 349, "700 K": 319}, "D3(BJ)_dispersion's_part_of_PBE0's_value_kJ_per_mol": 12.4}, "the_broken_bond_in_PBE0-D3(BJ)": {"ligand": "SH", "distances_Å": {"Y–S": 2.593}, "bond_order": 0.92, "relaxed_force_constant_N_per_m": 136, "ligand's_intrinsic_charge_e": -0.43, "ligand's_Bader_charge_e": -0.71, "electronic_energy_to_part_the_unrelaxed_fragments_kJ_per_mol": 419, "their_relaxation_afterwards_kJ_per_mol": {"the rest": 0, "the ligand": 0}}, "ceilings_on_the_rate": {"method": "A rough ceiling, as no path was searched: the equilibrium constant, times the rate at which the two products would rejoin if every collision of hard spheres 5 Å across did so, and at most kT/h. A barrier to rejoining, a change of spin or the need to line up makes the real rate lower, perhaps by powers of ten. It's the forward rate alone, in the high-pressure limit, so a small molecule at a reactor's pressure can be far slower, and a surface far faster. The rates aren't checked against measurements, and an error of 10 kJ/mol changes one 8-fold at 300 °C. The methods share their entropies, whose error can be tenfold too, and isn't in the spread.", "200 °C": {"log10_of_the_rate_per_s": {"ωB97M-V": -29.1, "PBE0-D3(BJ)": -27.8, "r²SCAN-D4": -27.7, "ωB97M(2)": -28.0, "CCSD(T)": -28.4}, "spread_across_methods_in_powers_of_ten": 1.4, "in_ωB97M-V": {"set_by": "the products' parting", "ΔH_kJ_per_mol": 422, "log10_of_the_prefactor_of_exp(−ΔH/RT)_per_s": 17.5}}, "300 °C": {"log10_of_the_rate_per_s": {"ωB97M-V": -21.0, "PBE0-D3(BJ)": -19.9, "r²SCAN-D4": -19.8, "ωB97M(2)": -20.1, "CCSD(T)": -20.4}, "spread_across_methods_in_powers_of_ten": 1.2, "in_ωB97M-V": {"set_by": "the products' parting", "ΔH_kJ_per_mol": 422, "log10_of_the_prefactor_of_exp(−ΔH/RT)_per_s": 17.4}}, "400 °C": {"log10_of_the_rate_per_s": {"ωB97M-V": -15.3, "PBE0-D3(BJ)": -14.4, "r²SCAN-D4": -14.3, "ωB97M(2)": -14.5, "CCSD(T)": -14.8}, "spread_across_methods_in_powers_of_ten": 1.0, "in_ωB97M-V": {"set_by": "the products' parting", "ΔH_kJ_per_mol": 421, "log10_of_the_prefactor_of_exp(−ΔH/RT)_per_s": 17.4}}}, "species": [{"species": "YCp2(SH)", "name": "bis(cyclopentadienyl)(sulfanyl)yttrium", "formula": "C10H11SY", "spin": "singlet", "starts_relaxed": {"by the learned potential": 32, "by DFT, until clearly higher": 3}, "in_PBE0-D3(BJ)": {"bonds_to_the_centre": [{"ligand": "Cp", "count": 1, "binds": "by 5 of its 5 possible donor atoms", "distances_Å": {"Y–C": [2.604, 2.605, 2.615, 2.615, 2.623]}, "sum_of_those_bonds'_orders": 1.08, "ligand's_intrinsic_charge_e": -0.37}, {"ligand": "Cp", "count": 1, "binds": "by 5 of its 5 possible donor atoms", "distances_Å": {"Y–C": [2.613, 2.615, 2.618, 2.622, 2.623]}, "sum_of_those_bonds'_orders": 1.05, "ligand's_intrinsic_charge_e": -0.39}, {"ligand": "SH", "count": 1, "distances_Å": {"Y–S": 2.593}, "bond_order": 0.92, "relaxed_force_constant_N_per_m": 136, "ligand's_intrinsic_charge_e": -0.43}], "angles_degrees": {"Cp–Y–Cp": [136], "Cp–Y–S": [109, 115]}, "centre's_charge_e": {"intrinsic": 1.19, "Bader": 1.95}, "dipole_moment_D": 3.38, "highest_filled_level_eV": -6.58, "orbital_gap_eV": 5.06, "zero_point_energy_kJ_per_mol": 463.4, "entropy_at_298_K_J_per_mol_K": 475, "strongest_harmonic_infrared_bands_[cm⁻¹,km/mol]": [[324, 46], [333, 35], [798, 298], [807, 113], [1039, 65]], "atoms_Å": "Y 0.000 0.000 0.000; C 2.083 0.978 -1.219; C 0.974 1.630 -1.798; C 0.392 2.461 -0.820; C 1.143 2.323 0.366; C 2.189 1.408 0.121; H 2.749 0.288 -1.718; H 0.631 1.520 -2.818; H -0.479 3.085 -0.952; H 0.954 2.840 1.297; H 2.947 1.104 0.827; C 0.781 -1.743 1.784; C 1.528 -2.033 0.623; C 0.637 -2.510 -0.359; C -0.661 -2.531 0.199; C -0.572 -2.057 1.522; H 1.179 -1.376 2.719; H 2.595 -1.911 0.508; H 0.906 -2.835 -1.355; H -1.562 -2.853 -0.300; H -1.394 -1.953 2.214; S -2.480 0.737 -0.161; H -3.015 -0.416 0.272"}}, {"species": "YCp2", "name": "bis(cyclopentadienyl)yttrium", "formula": "C10H10Y", "spin": "doublet", "⟨S²⟩_in_ωB97M-V": 0.751, "starts_relaxed": {"by the learned potential": 32, "by DFT, until clearly higher": 3}, "in_PBE0-D3(BJ)": {"bonds_to_the_centre": [{"ligand": "Cp", "count": 2, "binds": "by 5 of its 5 possible donor atoms", "distances_Å": {"Y–C": [2.611, 2.612, 2.614, 2.622, 2.627]}, "sum_of_those_bonds'_orders": 1.11, "ligand's_intrinsic_charge_e": -0.4}], "angles_degrees": {"Cp–Y–Cp": [136]}, "centre's_charge_e": {"intrinsic": 0.79, "Bader": 1.38}, "centre's_intrinsic_spin_population": 0.97, "dipole_moment_D": 0.14, "highest_filled_level_eV": -3.43, "orbital_gap_eV": 1.95, "zero_point_energy_kJ_per_mol": 439.0, "entropy_at_298_K_J_per_mol_K": 425, "strongest_harmonic_infrared_bands_[cm⁻¹,km/mol]": [[788, 168], [795, 180], [851, 52], [1038, 49], [3229, 101]], "atoms_Å": "Y 0.000 0.000 0.000; C 0.299 0.209 -2.585; C 0.656 -1.117 -2.268; C 1.850 -1.074 -1.516; C 2.226 0.276 -1.367; C 1.263 1.071 -2.023; H -0.562 0.514 -3.163; H 0.127 -2.008 -2.573; H 2.388 -1.929 -1.133; H 3.102 0.641 -0.851; H 1.276 2.148 -2.100; C -2.515 0.608 -0.362; C -2.476 -0.087 0.864; C -1.775 0.711 1.792; C -1.385 1.902 1.142; C -1.846 1.837 -0.189; H -2.990 0.266 -1.269; H -2.919 -1.052 1.060; H -1.582 0.462 2.825; H -0.852 2.728 1.589; H -1.716 2.599 -0.943"}}, {"species": "SH", "name": "sulfanyl radical", "formula": "HS", "smiles": "[SH]", "spin": "doublet", "⟨S²⟩_in_ωB97M-V": 0.753}], "notes_on_the_results": {"doubts": ["The DFT code warned of YCp2 in CCSD(T) (large singles), so that method's value is less sure."]}, "run_times": ["search over shapes, conformers and spins, with the learned potential OrbMol-v2, 3 runs (2 to 23 atoms): 11 to 241 s each on 4 vCPUs (AMD EPYC).", "PBE0-D3(BJ) relaxations and vibrations, in the DFT code (23 atoms): 483 s on 16 vCPUs (AMD EPYC).", "single points in four functionals, with PBE0's charges and bond orders, in the DFT code (23 atoms): 180 s on 16 vCPUs (AMD EPYC).", "PBE0-D3(BJ) relaxations and vibrations, in the DFT code (21 atoms): 814 s on 8 vCPUs (AMD EPYC).", "single points in four functionals, with PBE0's charges and bond orders, in the DFT code (21 atoms): 491 s on 8 vCPUs (AMD EPYC).", "PBE0-D3(BJ) relaxations and vibrations, in the DFT code (2 atoms): 5 s on 4 vCPUs (AMD EPYC).", "single points in four functionals, with PBE0's charges and bond orders, in the DFT code (2 atoms): 8 s on 4 vCPUs (AMD EPYC).", "PBE0 single points without and with spin–orbit coupling, in the DFT code, 2 runs (21 to 23 atoms): 44 to 301 s each on 8 vCPUs (AMD EPYC).", "CCSD(T) in a triple-zeta basis, and MP2 in a quadruple-zeta one, in the DFT code, 2 runs (21 to 23 atoms): 39 to 146 s each on one H200.", "PBE0 single points without and with spin–orbit coupling, in the DFT code (2 atoms): 4 s on 4 vCPUs (AMD EPYC).", "CCSD(T) in a triple-zeta basis, and MP2 in a quadruple-zeta one, in the DFT code (2 atoms): 4 s on 4 vCPUs (AMD EPYC).", "PBE0-D3(BJ) single points of the two unrelaxed fragments, in the DFT code (21 atoms): 36 s on 8 vCPUs (Intel Xeon)."]}